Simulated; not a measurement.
{"formula": "Ba4TeSe3", "space_group": "I4/mmm", "property": "effective masses", "method": {"name": "r²SCAN+rVV10 without spin–orbit coupling or phonons, as the bare bands' conductivity masses, averaged over each edge's carriers at 300 K", "program": "The DFT code and BoltzTraP2 26.3.1", "known_error": "In our tests against HSE06 with spin–orbit coupling, r²SCAN's mean masses were 8% off for the electrons of 12 semiconductors and 13% off for the holes of nine, which were mostly too light."}, "notes": ["A carrier's mass is the harmonic mean over directions.", "The distance to the next band is the least at one k-point, among the states within 0.1 eV of the edge.", "Spin–orbit coupling on its heavy atoms can change the masses markedly.", "Spin–orbit coupling splits a degenerate valence top, and can make the holes' density-of-states mass lighter.", "The remaining notes are on the crystal's structure and ground state.", "The gap in r²SCAN+rVV10 is typically 20 to 30% too narrow, by our tests.", "With spin–orbit coupling a gap in r²SCAN+rVV10 is usually too narrow, so it needn't be nearer the real one than the gap without."], "values": {"electron_mass_mₑ": 0.41, "electron_masses_by_direction_mₑ": {"in the ab plane": 0.37, "along c": 0.54}, "electron_density_of_states_mass_mₑ": 0.71, "effective_density_of_conduction_states_at_300_K_per_cm3": 1.5e+19, "conduction_bottom_at": "Γ", "distance_to_the_next_conduction_band_eV": 0.0, "hole_mass_mₑ": 0.74, "hole_masses_by_direction_mₑ": {"in the ab plane": 0.66, "along c": 0.98}, "hole_density_of_states_mass_mₑ": 2.0, "effective_density_of_valence_states_at_300_K_per_cm3": 7.2e+19, "valence_top_at": "Γ", "distance_to_the_next_valence_band_eV": 0.0}, "structure": {"cell": {"a": 6.726, "c": 13.414}, "sites": [["Ba", "4c", 0, 0.5, 0], ["Ba", "4e", 0, 0, 0.2583], ["Te", "2a", 0, 0, 0], ["Se", "2b", 0, 0, 0.5], ["Se", "4d", 0, 0.5, 0.25]], "relaxed_in": "r²SCAN+rVV10", "starting_structure": "a calculated one from the Alexandria database"}, "ground_state": {"method": "r²SCAN+rVV10", "program": "dft", "energy_above_hull_meV_per_atom": 23, "magnetic_order": "none"}, "notes_on_the_results": {"notes": ["Two bands meet at the valence top, to within 5 meV."]}, "run_times": {"this_property": ["r²SCAN+rVV10 single point with band energies, 2 runs (8 atoms, 32 k-points): 10 s (bands at 1 k-point) and 19 s (bands at 27 k-points) on 4 vCPUs (Intel Xeon).", "r²SCAN+rVV10 single point with band energies, 5 runs (8 atoms, 32 k-points): from 13 s (bands at 320 k-points) to 28 s (bands at 249 k-points) on 16 vCPUs (Intel Xeon), summing to 96 s.", "BoltzTraP2, band interpolation and Boltzmann transport (8 atoms, 11 bands, 632 irreducible k-points): 19 s on 4 vCPUs (AMD EPYC).", "Together these used 29 vCPU-minutes."]}}